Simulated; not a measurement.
{"formula": "Co8RuS8", "space_group": "Fm-3m", "property": "a calculation that gave no result", "of": {"calculation": "a calculation of masses in HSE06", "settings": {"carriers": "both"}}, "method": {"name": "a calculation of masses in HSE06, for the crystal as relaxed in r²SCAN", "program": "dft"}, "notes": ["The remaining notes are on the crystal's structure and ground state.", "r²SCAN puts the magnetic metals Cr, Fe and Co too low in energy beside many of their compounds, so this crystal's energy above the hull may be too high."], "caution": "The crystal's structure or ground state is in some doubt; see the notes after the results.", "structure": {"cell": {"a": 9.826}, "sites": [["Co", "32f", 0.3748, 0.3748, 0.3748], ["Ru", "4a", 0, 0, 0], ["S", "8c", 0.25, 0.25, 0.25], ["S", "24e", 0.2403, 0, 0]], "relaxed_in": "r²SCAN", "starting_structure": "a calculated one from the Materials Project"}, "ground_state": {"method": "r²SCAN", "program": "dft", "energy_above_hull_meV_per_atom": 17, "magnetic_order": "antiferromagnetic"}, "notes_on_the_results": {"notes": ["It was stopped before it finished.", "The remaining notes are on the crystal's structure and ground state.", "DFT often gives a metal weak moments that the real one lacks, so this one's may not be real.", "In its magnetic order, a distortion strains the crystal by up to 0.3%, which is averaged out in the structure that is given."]}, "run_times": {"this_calculation": ["HSE06 single point with band energies, 219 runs (34 atoms, 32 k-points, spin-polarised): from 19 min to 50 min (both of those: bands at 8 k-points) on 32 vCPUs (AMD EPYC), summing to 100 h."]}}